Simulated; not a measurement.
{"subject": "InAs with Sc on 3.12% of the In sites (5.6×10²⁰ cm⁻³)", "series": ["Dopants on 3.12% of the In sites of InAs (5.6×10²⁰ cm⁻³)", "Sc on In in InAs"], "host": {"name": "InAs", "space_group": "F-43m", "conventional_vectors_ang": {"a": [6.082, 0.0, 0.0], "b": [0.0, 6.082, 0.0], "c": [0.0, 0.0, 6.082]}, "about": "Its lattice was relaxed beforehand in our DFT code, with r²SCAN+rVV10.", "conduction_edge_at": "Γ", "valence_edge_at": "Γ"}, "cell": {"about": "One neutral dopant in a periodic cell with the undoped lattice, so the dopants form an ordered array, all of them substitutional, with no pairs, clusters or compensating defects. It doesn't show whether so much can be dissolved, or how much of it would be active in a real sample. In particular, one neutral dopant can't form a negative DX centre by taking another's electron.", "formula": "In31As32Sc", "nearest_dopants_apart_ang": 12.2, "vectors_ang": [[12.165, 0.0, 0.0], [0.0, 12.165, 0.0], [0.0, 0.0, 12.165]]}, "structure": {"method": "r²SCAN in VASP 6.6.1 (our patched build), on a k-mesh of 3×3×3, through Γ, with our own optimiser. PBEsol first relaxed 6 starts with no symmetry in a cell of 64 atoms: the dopant on its site, with its neighbours moved out or in, with a bond broken in either of two ways, and shaken. r²SCAN then relaxed the lowest few there, each with the symmetry that it nearly had, and the best once more with no symmetry and a bond stretched. A form with less symmetry is taken only if it's lower by about 0.03 eV. In r²SCAN, a dopant whose valence differs from the replaced atom's began with a moment, and unless one is given lost it, or was lower without it. A hybrid's own relaxation, which wasn't run, might trap a carrier that this leaves free.", "site": "In site, beside 4 As", "point_group": "-43m", "keeps_the_site's_symmetry": true, "dopant's_move_ang": 0.0, "bonds_ang": ["As 2.623", "As 2.623", "As 2.623", "As 2.623"], "the_replaced_atom's_bonds_ang": ["As 2.634", "As 2.634", "As 2.634", "As 2.634"], "atoms_near_the_dopant_ang": ["Sc 0.000 0.000 0.000", "As 1.514 1.514 1.514", "As 1.514 -1.514 -1.514", "As -1.514 1.514 -1.514", "As -1.514 -1.514 1.514"]}, "lattice_strain": {"method": "r²SCAN in VASP 6.6.1 (our patched build): the doped cell's stress, less the undoped cell's and corrected for the plane waves' cutoff and the forces left on its atoms, over the host's stiffness. This is the strain that would free the cell, to first order, averaged over the dopant's orientations. It includes the free carriers' own effect. The bands below are at the undoped lattice, and the gap's further change is the undoped host's under this strain, in r²SCAN.", "known_error": "Against measured lattices, for 17 dopants in Si, Ge, diamond, GaAs, GaSb and two oxides, the median error in the strain over the dopants' density was 0.25 Å³, or 9%, with every sign right, which passed our check. In those oxides, Nb's in SrTiO₃ was 1% too large, and Sn's in In₂O₃ 37% too small. It has no layered host.", "mean_linear_strain_percent": 0.002, "linear_strain_over_the_dopants'_density_ang3": 0.03, "gap's_further_change_eV": 0.0}, "bands": {"method": "Each method is a self-consistent run in VASP 6.6.1 (our patched build) on the structure above, with a Gaussian smearing of 0.08 eV and no spin–orbit coupling. Our own script unfolds its orbitals by projecting them on the host's Bloch states. A doped cell's band edge is where most of the weight of the host's edge state has gone, so the dopant's own states may lie in the gap beyond it. Where the dopant splits degenerate states, an edge or valley is the mean of those that fold onto one k-point of the cell. Changes are from the same cell with no dopant, and an edge's own shift is against the mean potential at the cores of the host's atoms beyond the dopant's neighbours. A share on an atom is that of the weight within all the atoms' spheres. Carriers count as free where over half of their orbital (or 35%, if that gives a whole number of them) lies on the host's few states nearest the edge, or nearly all on its nearest dozen, and the edge itself holds some. Two filled orbitals that share one such state evenly count as one. The plane waves reach 330 eV, with the PAW files As_GW, In_d_GW and Sc_sv. The array folds host states near the conduction edge onto each other, and the dopant's self-consistent potential mixes them. The scattering potential is the root-mean-square matrix element between those that first become nearly level, about 1.27 eV from the edge and 0.90 Å⁻¹ apart, times the cell's volume. Where a second band is nearly level at the same wavevector, the mean includes the element with it too, which may be zero by symmetry. In the Born approximation the rate of scattering between them goes as its square. It isn't a mobility, and says nothing of scattering between other states. It's left out where the dopant mixes them strongly with further levels. Levels are from the doped cell's valence edge, and their ranges are over the k-points that were run. The dopant's own are the states with over a quarter of their weight on it, within the energies that were looked at.", "known_error": "For 11 isovalent dopants in tetrahedral hosts and In₂O₃, HSE06's change of gap, with the lattice free, always had the measured sign, and a median error of 0.02 eV, or 18% (15 to 34% in the meta-GGAs). It missed our check on the differences between one host's dopants. In our tests on F in ZnO and Al in Si, a cutoff of 620 eV with finer grids moved the meta-GGAs' change of gap, Fermi level and mass by at most 1%. For Al in 54 atoms of Si, a finer k-mesh moved HSE06's by 3%, 1% and under 1%. The array's shape matters. For 147 dopants in two shapes of cell, scaled to one concentration, r²SCAN's change of gap differed by a median of 0.012 eV (28% of it), and for one in ten by over 0.04 eV, or more than its own size. ", "HSE06, a screened hybrid": {"k_mesh": "2×2×2, shifted off Γ", "spin": "It was run without spin.", "outcome": "It gives no free carriers.", "undoped_gap_eV": 0.381, "gap_change_eV": 0.167, "conduction_edge": {"shift_eV": 0.094, "weight_kept_percent": 96, "on_the_dopant_percent": 0.5}, "valence_edge": {"shift_eV": -0.074, "weight_kept_percent": 95, "on_the_dopant_percent": 2.7}, "gap_between_the_cell's_filled_and_empty_bands_at_the_k_points_run_eV": 0.548, "conduction_band_at_the_level_that_one_electron_for_each_dopant_would_reach": {"slope_over_the_undoped_band's": 0.91, "at_each_pair_of_k_points": [0.91, 0.91, 0.91, 0.91], "with_only_the_seven_nearest_put_down_to_the_array": 0.9, "with_the_array's_own_slowing": 0.87, "weight_kept_percent": 88, "on_the_dopant_percent": 3.3, "mostly_in_its_shell": "d", "on_the_replaced_atom_when_undoped_percent": 1.9}, "scattering_potential_for_electrons_eV_ang3": 110.0, "dopant's_own_levels": [{"shell": "d", "lies": "in the conduction band", "mean_eV": 2.4, "filled_percent": 0, "on_the_dopant_percent": 44}], "energies_looked_at_eV": [-1.1, 3.4]}, "r²SCAN, a meta-GGA": {"k_mesh": "6×6×6, shifted off Γ", "spin": "It was run without spin.", "outcome": "It gives no free carriers.", "gap_change_eV": 0.171, "conduction_edge": {"shift_eV": 0.098, "weight_kept_percent": 95, "on_the_dopant_percent": 0.5}, "valence_edge": {"shift_eV": -0.073, "weight_kept_percent": 95, "on_the_dopant_percent": 3.1}, "gap_between_the_cell's_filled_and_empty_bands_at_the_k_points_run_eV": 0.299, "conduction_band_at_the_level_that_one_electron_for_each_dopant_would_reach": {"slope_over_the_undoped_band's": 0.89, "at_each_pair_of_k_points": [0.89, 0.89, 0.89, 0.89], "with_only_the_seven_nearest_put_down_to_the_array": 0.87, "with_the_array's_own_slowing": 0.85, "weight_kept_percent": 86, "on_the_dopant_percent": 4.2, "mostly_in_its_shell": "d", "on_the_replaced_atom_when_undoped_percent": 2.0}, "scattering_potential_for_electrons_eV_ang3": 110.0, "dopant's_own_levels": [{"shell": "d", "lies": "in the conduction band", "mean_eV": 2.01, "range_eV": [1.73, 2.58], "filled_percent": 0, "on_the_dopant_percent": 45}], "energies_looked_at_eV": [-1.2, 2.8]}, "TASK, a meta-GGA made for band gaps": {"k_mesh": "6×6×6, shifted off Γ", "spin": "It was run without spin.", "outcome": "It gives no free carriers.", "gap_change_eV": 0.177, "conduction_edge": {"shift_eV": 0.104, "weight_kept_percent": 95, "on_the_dopant_percent": 0.4}, "valence_edge": {"shift_eV": -0.073, "weight_kept_percent": 95, "on_the_dopant_percent": 2.6}, "gap_between_the_cell's_filled_and_empty_bands_at_the_k_points_run_eV": 0.831, "conduction_band_at_the_level_that_one_electron_for_each_dopant_would_reach": {"slope_over_the_undoped_band's": 0.89, "at_each_pair_of_k_points": [0.88, 0.89, 0.88, 0.89], "with_only_the_seven_nearest_put_down_to_the_array": 0.87, "with_the_array's_own_slowing": 0.85, "weight_kept_percent": 86, "on_the_dopant_percent": 5.1, "mostly_in_its_shell": "d", "on_the_replaced_atom_when_undoped_percent": 1.8}, "scattering_potential_for_electrons_eV_ang3": 110.0, "dopant's_own_levels": [{"shell": "d", "lies": "in the conduction band", "mean_eV": 2.47, "range_eV": [2.19, 3.06], "filled_percent": 0, "on_the_dopant_percent": 47}], "energies_looked_at_eV": [-1.1, 3.4]}, "LAK, a meta-GGA made for gaps and bonding": {"k_mesh": "6×6×6, shifted off Γ", "spin": "It was run without spin.", "outcome": "It gives no free carriers.", "gap_change_eV": 0.156, "conduction_edge": {"shift_eV": 0.086, "weight_kept_percent": 96, "on_the_dopant_percent": 0.4}, "valence_edge": {"shift_eV": -0.07, "weight_kept_percent": 95, "on_the_dopant_percent": 2.9}, "gap_between_the_cell's_filled_and_empty_bands_at_the_k_points_run_eV": 0.744, "conduction_band_at_the_level_that_one_electron_for_each_dopant_would_reach": {"slope_over_the_undoped_band's": 0.85, "at_each_pair_of_k_points": [0.85, 0.86, 0.85, 0.85], "with_only_the_seven_nearest_put_down_to_the_array": 0.83, "with_the_array's_own_slowing": 0.8, "weight_kept_percent": 81, "on_the_dopant_percent": 7.3, "mostly_in_its_shell": "d", "on_the_replaced_atom_when_undoped_percent": 1.9}, "scattering_potential_for_electrons_eV_ang3": 110.0, "dopant's_own_levels": [{"shell": "d", "lies": "in the conduction band", "mean_eV": 2.21, "range_eV": [1.96, 3.02], "filled_percent": 0, "on_the_dopant_percent": 49}], "energies_looked_at_eV": [-1.2, 3.0]}}, "run_times": ["PBEsol relaxation of a doped cell in VASP, 6 runs (64 atoms): 217 to 664 s each on 8 vCPUs (AMD EPYC, Intel Xeon).", "r²SCAN relaxation of a doped cell in VASP (64 atoms): 783 s on 16 vCPUs (AMD EPYC).", "r²SCAN relaxation of a doped cell in VASP (64 atoms): 2,139 s on 32 vCPUs (AMD EPYC).", "r²SCAN stress of the doped cell in VASP (64 atoms): 989 s on 32 vCPUs (AMD EPYC).", "r²SCAN stress of the undoped cell in VASP (64 atoms): 1,193 s on 32 vCPUs (AMD EPYC).", "r²SCAN bands of the doped cell in VASP (64 atoms): 1,759 s on 32 vCPUs (Intel Xeon).", "r²SCAN bands of the undoped cell in VASP (64 atoms): 890 s on 32 vCPUs (AMD EPYC).", "TASK bands of the doped cell in VASP (64 atoms): 1,157 s on 32 vCPUs (AMD EPYC).", "TASK bands of the undoped cell in VASP (64 atoms): 1,438 s on 32 vCPUs (AMD EPYC).", "LAK bands of the doped cell in VASP (64 atoms): 1,124 s on 32 vCPUs (AMD EPYC).", "LAK bands of the undoped cell in VASP (64 atoms): 1,113 s on 32 vCPUs (AMD EPYC).", "HSE06 bands of the doped cell in VASP (64 atoms): 7,981 s on 32 vCPUs (AMD EPYC).", "HSE06 bands of the undoped cell in VASP (64 atoms): 6,549 s on 32 vCPUs (AMD EPYC)."]}